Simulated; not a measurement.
{"formula": "FrHS2O7", "space_group": "P-1", "property": "band gap", "method": {"name": "HSE06, without phonons or spin–orbit coupling, but for the values that name the coupling", "program": "dft"}, "notes": ["The change that spin–orbit coupling makes to the gap is from HSE06 made self-consistent with it.", "The remaining notes are on the crystal's structure and ground state.", "Nearly all the compounds of Fr from which the hull is built are copies of like elements' compounds, so a missing competing phase is likelier than usual."], "values": {"band_gap_eV": 7.24, "gap_type": "direct", "valence_top_at": "Γ", "conduction_bottom_at": "Γ", "least_direct_gap_eV": 7.24, "band_gap_with_spin_orbit_eV": 7.22, "least_direct_gap_with_spin_orbit_eV": 7.22}, "structure": {"cell": {"a": 5.446, "b": 8.146, "c": 9.01, "alpha": 94.27, "beta": 104.17, "gamma": 105.6}, "sites": [["Fr", "2i", 0.2091, 0.3155, 0.145], ["H", "2i", 0.1913, 0.8939, 0.3396], ["S", "2i", 0.1388, 0.2961, 0.6227], ["S", "2i", 0.4799, 0.1379, 0.8241], ["O", "2i", 0.1077, 0.8621, 0.4267], ["O", "2i", 0.1444, 0.396, 0.7621], ["O", "2i", 0.1665, 0.3751, 0.4899], ["O", "2i", 0.2411, 0.0326, 0.8507], ["O", "2i", 0.3535, 0.9564, 0.2241], ["O", "2i", 0.3766, 0.7105, 0.0624], ["O", "2i", 0.3826, 0.2164, 0.6583]], "relaxed_in": "r²SCAN", "starting_structure": "a guess, made by putting other elements into another crystal's structure, with its cell estimated from like compounds, by learned potentials and a fit to DFT's volumes"}, "ground_state": {"method": "r²SCAN", "program": "dft", "energy_above_hull_meV_per_atom": 0, "band_gap_eV": 6.1, "band_gap_with_spin_orbit_eV": 6.09, "magnetic_order": "none"}, "notes_on_the_results": {"on_the_method": {"known_error": "In our tests on 19 crystals other than halides to which it gave over 6 eV, HSE06 missed the measured gap, mostly an edge of absorption, by 0.65 eV on average, and was usually too narrow."}}, "run_times": {"this_property": ["HSE06 single point with band energies (22 atoms, 16 k-points, bands at 5 k-points): 24 s on 16 vCPUs (Intel Xeon).", "HSE06 single point (22 atoms, 12 k-points): 10 s on 16 vCPUs (Intel Xeon).", "HSE06+SOC single point (22 atoms, 12 k-points): 5.3 min on 32 vCPUs (Intel Xeon).", "Together these used 3.0 vCPU-hours."]}}